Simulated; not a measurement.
{"material": "Ca on Cd₂SeTe(001)", "family": "semiconductors under one contact", "design": {"semiconductor": "Cd2SeTe", "face": "(001)", "contact": "Ca"}, "name": "Ca on Cd₂SeTe(001)", "semiconductor": "Cd2SeTe", "semiconductor_face": "(001)", "contact": "Ca", "contact_structure": "fcc", "contact_space_group": "Fm-3m", "spin": "none, so any magnetic order is left out", "terminating_element": null, "segregated_element": null, "method": "Periodic cells of alternating semiconductor and contact, each with two interfaces and its own orientation of the contact, which takes the strain. The learned potential PET-MAD chose each cell's endings and arrangement. Our DFT code then relaxed all but the semiconductor's middle in r²SCAN (PAW, 480 eV). A barrier joins r²SCAN's Fermi level to the bulk's HSE06 band edges through the electrostatic potential in that middle, with spin–orbit coupling in the valence edge. It and the interface energy are means of the cell's two interfaces. The interface energy is against the bulk semiconductor and the strained contact, whose strain energy is the learned potential's, at the chemical potentials given, which are in the middle of any range that is left free, and against the pure element for any added atoms. That with no reservoir has each cell at the potentials that favour it least, of those that the two crystals allow with the difference between the two mixed elements held as given. A relaxation has settled once its forces are under 0.12 eV/Å and the next step promises under 0.03 eV, or once they are under 0.35 eV/Å and two steps have gained under 0.03 eV.", "check_against_measurements": {"summary": "The calculated electron barriers were compared with 84 published values, for cleanly laid metals and a few silicides on 16 semiconductors, and their difference between two semiconductors under one contact was 0.42 eV off (root mean square), or 0.38 eV without two partly finished cases. Diamond, SiC, GaN and ZnO were then set aside, as their barriers had been 0.6 to 1.2 eV off in separate checks of changing the contact, and on the other eleven it was 0.30 eV off, against 0.58 eV for predicting none, with barriers that were 0.16 eV too low on average, and nearly 0.4 eV on ZnS, ZnTe and CdTe. The difference between two contacts on one III–V crystal was worse than predicting none, and so was that between two nitrides or other such compounds on Si or Ge. On Ge, counting a later comparison, six of the seven contacts that were calculated under 0.35 eV measure 0.49 to 0.60. The ordered alloys, InAs, GaSb, AlSb, AlP, BP, BAs, BeTe, CdSe, the polar faces of CdS, compound contacts on any of these but Si and Ge, hole barriers, interface energies and the effect of changing the face are unchecked.", "properties": {"electron barrier": {"bar": "missed, with an error in a change of 0.42 eV, against a bar of 0.40 and 1.50 for predicting no change, once two partly finished cases are counted", "least_change_taken_as_resolved": "0.45 eV"}}, "failed": {"a barrier's change between two contacts on one III–V crystal": "an error in a change of 0.22 eV, against a bar of 0.40 and 0.17 for predicting no change", "a barrier's change between two nitrides or other such compounds on Si or Ge": "an error in a change of 0.36 eV, against a bar of 0.40 and 0.26 for predicting no change"}}, "notes": ["every interface is clean and at 0 K; the search lets the outer 3 to 4 Å of each crystal mix, which for a reactive metal can take up most or all of the contact, as that may be only 11 Å thick", "the search is short and can miss the lowest arrangement, and the barriers have no image lowering or band bending", "the k-mesh is shifted to leave out the zone's centre, so states at a band's very edge aren't sampled; a negative barrier means that the Fermi level lies in the band, and its size is rough", "VASP supplied the band edges' small steps from the k-mesh to the true extrema, and the spin–orbit shift", "the two mixed elements' chemical potentials differ as the energies of formation of CdSe and CdTe do, or as nearly as the contact allows", "Cd₂SeTe is an ordered crystal, which stands for the alloy with equal parts", "a parent compound's calculated gap is 0.2 to 0.4 eV too narrow, so this crystal's is probably narrower than the real alloy's"], "caution": "Some of these results are doubtful; see the notes after them.", "electron_barrier_eV": -0.37, "hole_barrier_eV": 1.47, "hse06_band_gap_eV": 1.1, "interface_energy_J_per_m2": -4.65, "interface_energy_with_no_reservoir_J_per_m2": -4.21, "values_are": "means over the cells", "cells_without_a_result": 0, "barrier_standard_error_eV": 0.17, "barrier_standard_error_is": "from the difference between a cell's two interfaces", "chemical_potentials_against_the_elements_eV": {"Cd": -0.55, "Se": -0.95, "Te": -0.55, "Ca": 0.0}, "cells": [{"contact_face": "(100)", "contact_strains_percent": [2.2, 2.2], "area_angstrom2": 81.0, "formula": "Ca27Cd36Se23Te21", "electron_barrier_eV": -0.37, "hole_barrier_eV": 1.47, "interface_energy_J_per_m2": -4.65, "rough_electron_barriers_at_the_semiconductors_upper_and_lower_faces_from_the_field_in_its_middle_eV": [-0.55, -0.2], "depth_of_the_deepest_atom_whose_bonding_differs_from_the_bulks_angstrom": 3.6, "k_mesh": [4, 4, 1], "largest_force_eV_per_angstrom": 0.074, "relaxation_settled": true, "thickest_mixed_layer_angstrom": 9.2, "contact_atoms": 27, "contact_atoms_over_3.6_angstrom_from_the_semiconductors": 0, "structure_from_the_learned_potential": {"lattice_angstrom": [[9.0, 0.0, 0.0], [0.0, 9.002, 0.0], [-1.636, 1.914, 42.046]], "species": ["Se", "Se", "Cd", "Te", "Ca", "Ca", "Se", "Te", "Ca", "Ca", "Ca", "Se", "Te", "Se", "Ca", "Ca", "Cd", "Ca", "Cd", "Ca", "Te", "Te", "Cd", "Cd", "Cd", "Cd", "Cd", "Se", "Se", "Se", "Se", "Cd", "Cd", "Cd", "Cd", "Te", "Te", "Te", "Te", "Cd", "Cd", "Cd", "Cd", "Se", "Se", "Se", "Se", "Cd", "Cd", "Cd", "Cd", "Te", "Te", "Te", "Te", "Cd", "Cd", "Cd", "Cd", "Se", "Se", "Se", "Se", "Cd", "Cd", "Cd", "Cd", "Te", "Te", "Te", "Te", "Cd", "Cd", "Cd", "Cd", "Se", "Cd", "Ca", "Se", "Cd", "Se", "Ca", "Ca", "Cd", "Te", "Se", "Ca", "Ca", "Ca", "Ca", "Se", "Se", "Ca", "Cd", "Te", "Ca", "Ca", "Ca", "Ca", "Ca", "Te", "Te", "Ca", "Ca", "Ca", "Ca", "Ca"], "cartesian_positions_angstrom": [[1.877, 1.634, -19.486], [3.524, 7.067, -19.588], [7.362, 8.526, -18.401], [5.728, 4.055, -17.517], [1.158, 0.808, -16.861], [4.708, 7.014, -16.888], [3.818, 0.584, -15.974], [1.294, 4.102, -16.173], [8.154, 6.407, -15.984], [6.675, 0.931, -15.73], [4.137, 3.484, -14.757], [0.13, 8.851, -14.352], [5.639, 6.624, -13.924], [6.557, 2.602, -13.471], [0.584, 2.658, -13.475], [2.808, 8.134, -13.36], [3.456, 1.939, -11.885], [7.079, 0.007, -11.993], [2.91, 4.849, -12.021], [6.645, 4.55, -11.336], [9.045, 6.673, -10.997], [8.979, 2.229, -10.579], [4.204, 3.649, -9.491], [4.527, 9.607, -9.576], [4.234, 6.855, -10.401], [0.081, 8.821, -8.996], [0.05, 4.62, -8.935], [6.698, 9.001, -7.848], [6.6, 4.508, -7.944], [2.398, -0.017, -7.809], [2.326, 4.504, -7.736], [6.75, 6.751, -6.324], [6.75, 2.25, -6.324], [2.25, 6.751, -6.324], [2.25, 2.25, -6.324], [0.0, 6.751, -4.631], [0.0, 2.25, -4.631], [4.5, 6.751, -4.631], [4.5, 2.25, -4.631], [0.0, 0.0, -2.94], [0.0, 4.501, -2.94], [4.5, 0.0, -2.94], [4.5, 4.501, -2.94], [6.75, 9.002, -1.47], [6.75, 4.501, -1.47], [2.25, 0.0, -1.47], [2.25, 4.501, -1.47], [6.75, 6.751, 0.0], [6.75, 2.25, 0.0], [2.25, 6.751, 0.0], [2.25, 2.25, 0.0], [0.0, 6.751, 1.693], [0.0, 2.25, 1.693], [4.5, 6.751, 1.693], [4.5, 2.25, 1.693], [0.0, 0.0, 3.384], [0.0, 4.501, 3.384], [4.5, 0.0, 3.384], [4.5, 4.501, 3.384], [6.75, 9.002, 4.854], [6.75, 4.501, 4.854], [2.25, 0.0, 4.854], [2.25, 4.501, 4.854], [6.75, 6.751, 6.324], [6.75, 2.25, 6.324], [2.25, 6.751, 6.324], [2.25, 2.25, 6.324], [0.012, 6.946, 7.993], [0.016, 1.951, 8.038], [4.495, 6.85, 8.109], [4.461, 2.177, 8.214], [8.854, 4.465, 9.018], [4.39, 4.561, 9.623], [8.472, -0.13, 10.179], [5.746, -0.054, 9.659], [8.404, 4.428, 11.609], [2.246, 1.338, 10.92], [6.933, 6.705, 12.394], [4.552, 4.573, 12.253], [9.898, 8.187, 12.502], [5.102, -0.128, 12.623], [6.61, 2.233, 11.974], [10.695, 3.702, 13.03], [2.762, 9.844, 13.924], [8.382, 1.775, 14.646], [6.443, 6.837, 15.561], [3.67, 6.74, 13.948], [5.552, 9.768, 15.52], [9.314, 7.916, 15.672], [2.155, 2.341, 16.604], [4.911, 3.349, 16.817], [1.621, 5.223, 15.524], [7.647, 4.234, 16.35], [8.517, 1.446, 18.376], [4.044, 8.825, 18.225], [9.346, 4.245, 19.804], [5.397, 2.42, 19.492], [1.443, 8.181, 19.615], [6.989, 7.574, 18.407], [3.661, 5.757, 17.537], [7.665, 6.83, 21.269], [3.338, 5.25, 20.584], [6.395, 4.455, 22.855], [2.955, 2.807, 23.048], [8.168, 0.918, 21.841], [4.639, 7.996, 21.902], [1.192, 6.222, 23.136]]}, "structure_relaxed_in_r2scan": {"lattice_angstrom": [[9.0, 0.0, 0.0], [0.0, 9.002, 0.0], [-1.629, 1.905, 42.011]], "species": ["Se", "Se", "Cd", "Te", "Ca", "Ca", "Se", "Te", "Ca", "Ca", "Ca", "Se", "Te", "Se", "Ca", "Ca", "Cd", "Ca", "Cd", "Ca", "Te", "Te", "Cd", "Cd", "Cd", "Cd", "Cd", "Se", "Se", "Se", "Se", "Cd", "Cd", "Cd", "Cd", "Te", "Te", "Te", "Te", "Cd", "Cd", "Cd", "Cd", "Se", "Se", "Se", "Se", "Cd", "Cd", "Cd", "Cd", "Te", "Te", "Te", "Te", "Cd", "Cd", "Cd", "Cd", "Se", "Se", "Se", "Se", "Cd", "Cd", "Cd", "Cd", "Te", "Te", "Te", "Te", "Cd", "Cd", "Cd", "Cd", "Se", "Cd", "Ca", "Se", "Cd", "Se", "Ca", "Ca", "Cd", "Te", "Se", "Ca", "Ca", "Ca", "Ca", "Se", "Se", "Ca", "Cd", "Te", "Ca", "Ca", "Ca", "Ca", "Ca", "Te", "Te", "Ca", "Ca", "Ca", "Ca", "Ca"], "cartesian_positions_angstrom": [[1.94, 1.628, -19.492], [3.568, 7.077, -19.595], [7.427, 8.545, -18.354], [5.707, 4.046, -17.507], [1.199, 0.734, -16.86], [4.723, 7.022, -16.912], [3.847, 0.612, -15.987], [1.149, 3.956, -16.273], [8.213, 6.446, -16.088], [6.701, 0.882, -15.707], [4.092, 3.457, -14.806], [0.191, 8.828, -14.305], [5.743, 6.69, -13.946], [6.503, 2.565, -13.446], [0.528, 2.624, -13.504], [2.954, 8.302, -13.399], [3.38, 2.138, -11.846], [7.129, -0.01, -11.987], [2.645, 5.116, -12.285], [6.719, 4.514, -11.346], [8.987, 6.681, -10.839], [9.038, 2.248, -10.548], [4.182, 3.839, -9.589], [4.46, 9.553, -9.67], [4.309, 6.773, -10.511], [0.038, 8.86, -8.904], [0.01, 4.592, -8.844], [6.645, 9.007, -7.804], [6.566, 4.495, -7.865], [2.402, -0.012, -7.785], [2.337, 4.499, -7.712], [6.75, 6.751, -6.324], [6.75, 2.25, -6.324], [2.25, 6.751, -6.324], [2.25, 2.25, -6.324], [0.0, 6.751, -4.631], [0.0, 2.25, -4.631], [4.5, 6.751, -4.631], [4.5, 2.25, -4.631], [0.0, 0.0, -2.94], [0.0, 4.501, -2.94], [4.5, 0.0, -2.94], [4.5, 4.501, -2.94], [6.75, 9.002, -1.47], [6.75, 4.501, -1.47], [2.25, 0.0, -1.47], [2.25, 4.501, -1.47], [6.75, 6.751, 0.0], [6.75, 2.25, 0.0], [2.25, 6.751, 0.0], [2.25, 2.25, 0.0], [0.0, 6.751, 1.693], [0.0, 2.25, 1.693], [4.5, 6.751, 1.693], [4.5, 2.25, 1.693], [0.0, 0.0, 3.384], [0.0, 4.501, 3.384], [4.5, 0.0, 3.384], [4.5, 4.501, 3.384], [6.75, 9.002, 4.854], [6.75, 4.501, 4.854], [2.25, 0.0, 4.854], [2.25, 4.501, 4.854], [6.75, 6.751, 6.324], [6.75, 2.25, 6.324], [2.25, 6.751, 6.324], [2.25, 2.25, 6.324], [0.01, 6.926, 7.986], [0.008, 1.962, 7.97], [4.492, 6.919, 8.095], [4.471, 2.196, 8.171], [8.905, 4.44, 9.084], [4.397, 4.591, 9.577], [8.603, -0.109, 10.178], [5.861, -0.002, 9.655], [8.4, 4.388, 11.619], [2.205, 1.087, 11.142], [6.892, 6.672, 12.428], [4.52, 4.569, 12.201], [9.75, 8.053, 12.581], [5.063, -0.133, 12.638], [6.552, 2.239, 12.067], [10.712, 3.614, 13.094], [2.67, 9.759, 14.126], [8.331, 1.692, 14.694], [6.343, 6.807, 15.628], [3.586, 6.749, 13.827], [5.448, 9.7, 15.584], [9.394, 7.818, 15.693], [2.178, 2.362, 16.74], [4.93, 3.333, 16.803], [1.69, 5.174, 15.542], [7.673, 4.233, 16.381], [8.568, 1.58, 18.536], [4.254, 8.8, 18.632], [9.322, 4.389, 19.776], [5.463, 2.567, 19.49], [1.438, 8.183, 19.621], [7.073, 7.627, 18.415], [3.817, 5.883, 17.395], [7.704, 6.84, 21.276], [3.322, 5.208, 20.472], [6.515, 4.496, 22.982], [3.06, 2.799, 22.939], [8.178, 0.965, 21.795], [4.699, 8.023, 21.862], [1.223, 6.217, 23.077]]}}], "notes_on_the_results": {"notes": ["in cell 1 the two interfaces together are rich in the semiconductor's anions, as the search could choose among a face's endings and add atoms; a real contact with fewer to draw on could have another barrier", "in cell 1 none of the contact's atoms is clear of the semiconductor's, so the Fermi level is the reacted layer's, which needn't be a metal", "at electron barriers under 0.14 eV the Fermi level is inside r²SCAN's own conduction band, whose electrons may hold the barrier up", "in its cell the two crystals have mixed, so the interface isn't abrupt: the barrier there is that of the mixed layer found, and not of the contact's own crystal and face, and the interface energy includes the heat of that reaction, as far as this thin cell and short search let it go", "the search could add or remove atoms at the chemical potentials given, as if from a reservoir, and the interface energy includes what that gained; had the two crystals been their only source, with pure elements left over or the alloy's proportions shifted, the same cells would give −4.21 J/m², or less if those elements reacted in turn", "in cell 1 the thin contact has sheared, changed its structure or lost its order, as most atoms in its middle have left its crystal's sites, and the interface energy includes what that gained", "along (001) this ordered alloy is a stack of pure planes, and the search tried only three of each face's four endings, so which parent compound's layer meets the contact, and a surplus of up to a plane, may come from that limit or from only a slight preference"]}, "run_times": ["structure search with the learned potential PET-MAD, 2 runs (82 to 107 atoms): 573 to 769 s each on 16 vCPUs (AMD EPYC).", "r²SCAN relaxation in our DFT code (107 atoms): 295 s on 16 vCPUs (AMD EPYC).", "r²SCAN single point in our DFT code (107 atoms): 991 s on 16 vCPUs (AMD EPYC)."]}